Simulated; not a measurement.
{"formula": "Ba5Bi2O10", "space_group": "Cc", "property": "piezoelectric response", "method": {"name": "r²SCAN, from the Berry phases and stresses of strained cells, the Born charges and the vibrations at Γ, at 0 K", "program": "dft", "known_error": "In our tests of r²SCAN on three crystals like wurtzite, d₃₃ was 2 to 20% from the measured one, and a soft crystal's coefficients, or those whose electrons' and atoms' parts largely cancel, can be much further off."}, "notes": ["The coefficients are the independent ones of one domain, in Voigt's notation, with x along a and y in the plane of a and b. e is for a held strain, and d for a free crystal. Both change sign in the inverted crystal.", "The values leave out spin–orbit coupling.", "The remaining notes are on the crystal's structure and ground state.", "The gap in r²SCAN is typically 20 to 30% too narrow, by our tests."], "caution": "The crystal's structure or ground state is in some doubt; see the notes after the results.", "values": {"largest_longitudinal_e_C_per_m2": 0.53, "largest_longitudinal_d_pC_per_N": 6.0, "largest_shear_d_pC_per_N": null, "size_of_hydrostatic_d_pC_per_N": 5.3, "largest_longitudinal_g_mV_m_per_N": 29.4, "largest_thickness_coupling_k2_percent": 1.2, "largest_shear_thickness_coupling_k2_percent": 0.9, "largest_clamped_film_e31f_C_per_m2": 0.23, "largest_harvesting_figure_GPa": 0.31, "e_C_per_m2": {"e11": 0.14, "e12": 0.27, "e13": 0.28, "e15": 0.11, "e24": 0.01, "e26": 0.19, "e31": 0.12, "e32": 0.19, "e33": 0.29, "e35": 0.2}, "d_pC_per_N": null, "elastic_constants_GPa": {"C11": 80.2, "C12": 32.8, "C13": 38.8, "C22": 86.6, "C23": 40.4, "C33": 161, "C44": 22.0, "C55": 23.1, "C66": 26.7, "C15": -2.1, "C25": -3.9, "C35": 1.9, "C46": 1.6}}, "structure": {"cell": {"a": 6.254, "b": 10.869, "c": 18.474, "beta": 88.55}, "sites": [["Ba", "4a", 0, 0.0088, 0], ["Ba", "4a", 0.0223, 0.0145, 0.7442], ["Ba", "4a", 0.0226, 0.3175, 0.8951], ["Ba", "4a", 0.0475, 0.3409, 0.3507], ["Ba", "4a", 0.505, 0.1685, 0.6235], ["Bi", "4a", 0.0241, 0.3473, 0.7042], ["Bi", "4a", 0.4951, 0.1716, 0.0416], ["O", "4a", 0.0899, 0.4811, 0.2439], ["O", "4a", 0.182, 0.2136, 0.4779], ["O", "4a", 0.2532, 0.3829, 0.6112], ["O", "4a", 0.2119, 0.2353, 0.0032], ["O", "4a", 0.2562, 0.2541, 0.7586], ["O", "4a", 0.2699, 0.1843, 0.2745], ["O", "4a", 0.3157, 0.067, 0.1256], ["O", "4a", 0.4463, 0.4184, 0.3729], ["O", "4a", 0.5182, 0.0174, 0.9781], ["O", "4a", 0.4655, 0.3077, 0.132]], "relaxed_in": "r²SCAN", "starting_structure": "a guess, made by putting other elements into another crystal's structure, and relaxing or resizing it with learned potentials"}, "ground_state": {"method": "r²SCAN", "program": "dft", "energy_above_hull_meV_per_atom": 5, "magnetic_order": "none"}, "notes_on_the_results": {"notes": ["The longitudinal e is largest in size along (x, y, z) = (0.57, 0.00, 0.82), at +0.53 C/m². Of that, +0.03 comes from the electrons with the atoms held, and +0.50 from the atoms' shifts, to which the vibration at 48 cm⁻¹ (62% Ba, 21% Bi and 17% O, by kinetic energy) gives +0.46.", "A plate's most nearly longitudinal thickness vibration has a coupling k² of up to 1.2%, with the plate's normal along (x, y, z) = (0.76, 0.00, 0.65). Along it, the static permittivity with the cell held is 22.6, and the stiffness against stretching is 96 GPa. A shear thickness vibration's k² is up to 0.9%, with the normal along (x, y, z) = (0.11, 0.00, 0.99). Its motion is along (x, y, z) = (1.00, 0.00, −0.07), with an e of 0.20 C/m² in size and a stiffness at zero field of 22.8 GPa. The static permittivity along that normal is 20.9.", "In a film that its substrate holds in the plane, the transverse coefficient e₃₁,f, which is the charge on its faces for a stretch in the plane, is up to 0.23 C/m² in size, with the film's normal along (x, y, z) = (1.00, 0.00, 0.08). With that normal, e₃₁,f is +0.23 C/m² for a stretch along (x, y, z) = (0.00, 1.00, 0.00), against +0.14 for one across that. Of the +0.23, −0.11 comes from the electrons with the atoms held, and +0.34 from the atoms' shifts, to which the vibration at 48 cm⁻¹ (62% Ba, 21% Bi and 17% O, by kinetic energy) gives +0.21. The harvesting figure e₃₁,f²/ε is up to 0.31 GPa, with the normal along (x, y, z) = (−0.99, 0.00, 0.13), where the film's relative permittivity is 19.3.", "The strain coefficients d are too unsure to count one by one, since together they would change by more than a quarter with C₁₁, C₂₂, … C₆₆ each 1 GPa stiffer and the vibrations stiffer by their likely error. Most of that change comes from the vibrations, the lowest of which is at 28 cm⁻¹. So stiffened, the largest shear coefficient would be 6.6 pC/N. The largest longitudinal d is less sensitive, and is 6.0 pC/N in size, with the field along (x, y, z) = (0.64, 0.00, 0.77). A plate's largest voltage coefficient g is less sensitive, and is 29.4 mV m/N in size, with the field along (x, y, z) = (0.62, 0.36, 0.70). The hydrostatic coefficient, which is the polarisation that an equal pressure on all sides gives, is less sensitive, and is 5.3 pC/N in size.", "Those oversensitive figures came out as follows: the largest shear coefficient 8.9 pC/N.", "The remaining notes are on the crystal's structure and ground state.", "The crystal's relaxation moved far from the starting structure."]}, "run_times": {"this_property": ["r²SCAN DFPT Γ-point phonons, permittivity and Born charges with their ground state (34 atoms, 30 k-points, further k-points of its own for the field's response): 3.1 min on 16 vCPUs (AMD EPYC).", "r²SCAN single point with Berry-phase polarisation, 9 runs (34 atoms, 72 k-points): 27 to 70 s each on 16 vCPUs (Intel Xeon), summing to 7.1 min.", "Together these used 2.7 vCPU-hours."]}}